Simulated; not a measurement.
{"formula": "NiSi2", "space_group": "Fm-3m", "property": "phonon spectrum", "method": {"name": "harmonic phonons by finite displacements in r²SCAN", "program": "The DFT code for the forces and phonopy 4.13 for the interpolation, with our own scripts for the force constants and sums", "known_error": "In our tests on crystals that r²SCAN makes metals without moments, the entropy at 298 K was typically 2% from the measured one and at worst 13% too low (13 crystals), the highest optical frequency at Γ, without any longitudinal shift, typically 4% and at worst 14% (14), and the zone's boundary wasn't tested."}, "notes": ["The force constants are from frozen waves at 8 distinct wavevectors, on a superlattice that is at least 15 Å across.", "The electrons are smeared by 0.15 eV, which weakens any anomaly that comes from the Fermi surface.", "The sums over the modes are given whether or not the crystal survives to each temperature, and leave out anharmonicity, thermal expansion and the electrons' part.", "The k-points can move a metal's low modes far: in our tests a denser mesh raised one by half in one metal, and made a large imaginary one real in another.", "An instability that the Fermi surface causes between the calculated wavevectors could be missed, as could a weak one to a uniform strain.", "The Debye temperature is that of a Debye spectrum with the same mean frequency, and can lie far from the usual one, which rests on the sound waves.", "The dispersion's lines are in the reciprocal axes of the conventional cell, and run from Γ up to the wave that doubles the primitive cell. A point with * is interpolated, which is least sure for the lowest branches, and can make a real mode imaginary."], "structure": {"cell": {"a": 5.384}, "sites": [["Ni", "4a", 0, 0, 0], ["Si", "8c", 0.25, 0.25, 0.25]], "relaxed_in": "r²SCAN", "starting_structure": "a measured one from the Crystallography Open Database"}, "values": {"has_imaginary_modes": false, "highest_frequency_cm-1": 423, "optical_frequencies_at_gamma_cm-1": [319, 319, 319, 338, 338, 338], "frequencies_at_zone_boundary_cm-1": {"L": [108, 108, 276, 307, 307, 355, 355, 360, 404], "X": [148, 148, 261, 261, 262, 272, 385, 385, 423]}, "dispersion_cm-1": {"(ζ, 0, 0)": {"ζ = 0": [0, 0, 0, 319, 319, 319, 338, 338, 338], "ζ = 1/4*": [64, 64, 100, 305, 305, 338, 338, 349, 349], "ζ = 1/2": [112, 112, 176, 284, 284, 325, 365, 365, 380], "ζ = 3/4*": [139, 139, 235, 267, 267, 292, 379, 379, 412], "ζ = 1": [148, 148, 261, 261, 262, 272, 385, 385, 423]}, "(ζ, ζ, 0)": {"ζ = 0": [0, 0, 0, 319, 319, 319, 338, 338, 338], "ζ = 1/4*": [63, 98, 144, 303, 325, 326, 329, 358, 362], "ζ = 1/2": [123, 193, 224, 288, 307, 353, 354, 363, 387], "ζ = 3/4*": [150, 235, 245, 272, 277, 304, 372, 379, 402], "ζ = 1": [148, 148, 261, 261, 262, 272, 385, 385, 423]}, "(ζ, ζ, ζ)": {"ζ = 0": [0, 0, 0, 319, 319, 319, 338, 338, 338], "ζ = 1/8*": [44, 44, 102, 315, 315, 319, 340, 340, 353], "ζ = 1/4": [79, 79, 192, 309, 309, 336, 346, 346, 374], "ζ = 3/8*": [101, 101, 254, 307, 307, 353, 353, 355, 394], "ζ = 1/2": [108, 108, 276, 307, 307, 355, 355, 360, 404]}}, "density_of_states": {"bin_width_cm-1": 25, "percent_of_modes": [0, 0, 1, 2, 4, 6, 5, 4, 4, 5, 7, 13, 10, 8, 16, 13, 3]}, "mean_frequency_cm-1": 283, "mean_frequency_by_element_cm-1": {"Ni": 225, "Si": 313}, "debye_temperature_of_the_mean_frequency_K": 544, "widest_gap_cm-1": 0, "zero_point_energy_meV_per_atom": 52.7, "vibrational_free_energy_meV_per_atom": {"50 K": 53, "100 K": 51, "200 K": 43, "298 K": 25, "600 K": -68, "1000 K": -248}, "vibrational_entropy_J_per_K_mol_atoms": {"50 K": 0.8, "100 K": 4.0, "200 K": 13.1, "298 K": 20.9, "600 K": 36.9, "1000 K": 49.3}, "isochoric_heat_capacity_J_per_K_mol_atoms": {"50 K": 2.1, "100 K": 8.3, "200 K": 17.6, "298 K": 21.2, "600 K": 23.9, "1000 K": 24.6}, "isochoric_specific_heat_at_298_K_J_per_g_K": 0.553, "mean_on_site_force_constant_N_per_m": {"Ni": 201, "Si": 171}, "rms_displacement_along_one_axis_at_298_K_Å": {"Ni": 0.07, "Si": 0.07}, "rms_displacement_along_one_axis_at_0_K_Å": {"Ni": 0.039, "Si": 0.047}}, "measured": ["Measured: standard entropy 65.3 J/(mol K) (298 K).", "Measured: standard entropy 65.3 J/(mol K), or 21.8 J/(K·mol of atoms) (298 K)."], "ground_state": {"method": "r²SCAN", "program": "dft", "energy_above_hull_meV_per_atom": 0, "magnetic_order": "none"}, "notes_on_the_results": {"notes": ["The zone's boundary is listed only where a wave doubles the cell. The softest mode there has 67% of its kinetic energy on Ni and 33% on Si, and moves the atoms mostly across the wavevector. Ni moves furthest.", "The spectrum has no gap wider than 6 cm⁻¹."]}, "run_times": {"this_property": ["r²SCAN single point (3 atoms, 16×16×16 k-mesh): 3 s on 4 vCPUs (Intel Xeon).", "r²SCAN single point, 14 runs: from 9 s (3 atoms, 16×16×16 k-mesh) to 93 s (12 atoms, 1,024 k-points) on 16 vCPUs, summing to 11 min.", "phonopy, phonon spectrum and thermal properties from given force constants (3 atoms): 2 s on 4 vCPUs (Intel Xeon).", "phonopy, phonon density of states from given force constants (3 atoms): 2 s on 4 vCPUs (Intel Xeon).", "phonopy, phonon dispersion from given force constants (3 atoms): 2 s on 4 vCPUs (Intel Xeon).", "Together these used 3.1 vCPU-hours."]}}